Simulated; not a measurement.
{"formula": "Zr2Cr4Al3C3", "space_group": "C2/c", "property": "magnetic ground state among collinear orders", "method": {"name": "r²SCAN", "program": "dft", "known_error": "On metals of V to Ni other than oxides and halides in our tests, it told rightly whether a magnet has a net moment or is an antiferromagnet in 82 of 96, made strong magnets' net moments 14% too large on average, and gave moments to 13 of 22 that have no magnetic order. Its competing phases and elements may have used any of our builds. Put on one zero, their energies agreed within 0.13 meV per atom in nine of ten, but about one magnetic run in fifty ended in another state."}, "notes": ["The moments are spins alone, and a site's is that within a sphere whose radius is about 0.4 of its atom's shortest bond.", "A label such as Cr1 counts that element's sites, in the structure's order.", "r²SCAN puts the magnetic metals Cr, Fe and Co too low in energy beside many of their compounds, so one that has been made can seem unstable, most of all where that element is among its competing phases.", "Plain r²SCAN's moments in the antiferromagnetic metals that we tested were about right where the measured ones are large, but 1 to 2 μB too high where those are about 2 μB or less. Plain r²SCAN also gives moments, small or large, to many metals that have no magnetic order."], "caution": "Some of these results are doubtful; see the notes after them.", "values": {"magnetic_order": "antiferromagnetic", "kind_of_order_is_decided_in_this_method": true, "net_moment_μB_per_formula_unit": 0.0, "site_moments_μB": {"Cr1": [1.34, -1.34], "Cr2": [1.32, -1.32], "Al1": [0.04, -0.04], "Al2": [0.04, -0.04]}, "list_of_orders": [{"order": "the ground state's order (spins opposed in all of the Cr1–Cr1 pairs at 2.61 Å, all of the Cr2–Cr2 pairs at 2.61 Å, all of the Cr1–Cr2 pairs at 2.62 Å and none at 4.52 Å)", "energy_meV_per_magnetic_atom": -38}, {"order": "spins opposed in all of the Cr1–Cr1 pairs at 2.61 Å, all of the Cr2–Cr2 pairs at 2.61 Å, all of the Cr1–Cr2 pairs at 2.62 Å and all at 4.52 Å", "energy_meV_per_magnetic_atom": -21}, {"order": "spins opposed in half of the Cr1–Cr1 pairs at 2.61 Å, half of the Cr2–Cr2 pairs at 2.61 Å, half of the Cr1–Cr2 pairs at 2.62 Å and half at 4.52 Å", "energy_meV_per_magnetic_atom": -16.4}, {"order": "parallel spins (0.9 μB on Cr)", "energy_meV_per_magnetic_atom": 0}]}, "structure": {"cell": {"a": 9.053, "b": 5.232, "c": 13.275, "beta": 103.29}, "sites": [["Zr", "8f", 0.0425, 0.081, 0.887], ["Cr", "8f", 0.1084, 0.4097, 0.0756], ["Cr", "8f", 0.2283, 0.4194, 0.4243], ["Al", "4e", 0, 0.4257, 0.25], ["Al", "8f", 0.2449, 0.1601, 0.2501], ["C", "4c", 0.25, 0.25, 0], ["C", "8f", 0.0863, 0.2588, 0.4998]], "relaxed_in": "r²SCAN", "starting_structure": "a calculated one from the Open Quantum Materials Database"}, "ground_state": {"method": "r²SCAN", "program": "dft", "energy_above_hull_meV_per_atom": 14}, "notes_on_the_results": {"notes": ["By their coarse meshes of k-points, the list's energies can be several meV off.", "Spins are opposed in all of the Cr1–Cr1 pairs at 2.64 Å and in all of the Cr2–Cr2 pairs at 2.64 Å. The spins form (001) layers 2.0 to 4.5 Å apart, two up and two down.", "This is the lowest state found from 59 collinear starts. The list's distances and energies, per Cr, are from rougher runs with fewer k-points, on the structure relaxed from parallel spins. With the two compared states relaxed and with the full k-points, this state lies 47 meV per Cr below parallel spins. The list leaves out further states, from −4.3 up."]}}